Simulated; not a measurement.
{"formula": "CePd2Zn3", "space_group": "P6/mmm", "property": "optical response and colour of a metal", "method": {"name": "r²SCAN", "program": "dft", "known_error": "In our tests on 21 metals, its reflectance near 633 nm missed the measured one by 4 percentage points in the median, but by 19 to 28 in copper, TiN and AuAl₂, and in an earlier test by 38 in VN."}, "notes": ["The spectrum is that of independent particles, without local fields or spin–orbit coupling. The free electrons' damping isn't calculated, but taken as 0.1 eV. The transitions between bands are smeared by 0.1 eV, and their lifetimes, which would smooth peaks and dips, are left out.", "A reflectance is a flat surface's at normal incidence, and the colour is that of its mirror reflection in daylight. They and ε are means over polarisations. The film is free-standing and has that mean ε, and the sunlight is AM1.5G. The sphere is far smaller than the wavelength, and a value for a range is a mean over photon energy.", "The lowest plasmon is taken as the first energy at which ε₁ rises through zero with an ε₂ under 2, or under 5 if that zero is sharp. The strongest peak of energy loss can lie far higher. Over 8 eV ε₁ often grazes zero, so the plasmon can be many eV wide, and another zero could have counted. Its energy hasn't been tested against measurement.", "The remaining notes are on the crystal's structure and ground state.", "r²SCAN leaves the 4f electron of trivalent Ce at the Fermi level, which can make an insulator a metal. A partly filled 4f shell has several states in r²SCAN, and a calculation can end in one that is up to 0.1 eV per atom above the lowest.", "r²SCAN can give a metal moments that are too large, or that the real one lacks, and can choose the wrong order."], "caution": "Some of these results are doubtful; see the notes after them.", "values": {"unscreened_plasma_energy_of_free_electrons_eV": 5.33, "least_unscreened_plasma_energy_over_polarisations_eV": 4.36, "polarisation_of_plasmon_and_onset": "along c", "lowest_plasmon_eV": 11.99, "interband_onset_eV": null, "reflectance_percent": {"450 nm": 43, "550 nm": 57, "633 nm": 63, "650 nm": 64}, "permittivity_at_633_nm": {"ε1": -8.6, "ε2": 12}, "interband_ε2": {"0.5 eV": 74, "0.75 eV": 36, "1 eV": 27, "1.25 eV": 20, "1.5 eV": 16, "2 eV": 11, "3 eV": 8.4, "5 eV": 7.2}, "plasmonic_quality_−ε1/ε2_at_633_nm": 0.71, "colour_CIELAB": {"L*": 80, "a*": 2, "b*": 14, "C*": 14}, "sunlight_absorbed_by_an_opaque_piece_percent": 35, "daylight_through_a_10_nm_film_percent": 40, "width_of_hyperbolic_range_eV": 0.0, "absorption_of_a_small_sphere_in_water_um2_per_um3": {"400 to 700 nm": 26, "700 to 1350 nm": 5.0}, "mean_interband_ε2_from_800_to_2500_nm": 30}, "structure": {"cell": {"a": 5.348, "c": 4.291}, "sites": [["Ce", "1a", 0, 0, 0], ["Pd", "2c", "1/3", "2/3", 0], ["Zn", "3g", 0.5, 0, 0.5]], "relaxed_in": "r²SCAN", "starting_structure": "a calculated one from the Materials Project"}, "ground_state": {"method": "r²SCAN", "program": "dft", "energy_above_hull_meV_per_atom": 0, "magnetic_order": "ferromagnetic", "kind_of_order_is_decided_in_this_method": false}, "notes_on_the_results": {"notes": ["The free electrons' plasma energy is 5.33 eV (4.5 across c and 6.8 along c). The plasmon is given for light polarised along c, where the crystal conducts best. That polarisation's ε₁ first rises through zero at 3.60 eV, but with an ε₂ of 6.6 that is too damped to count as a plasmon. The lowest zero that is sharp, or has little loss, is the plasmon at 11.99 eV.", "For light polarised along c, the ε₂ of the transitions between bands is already over 1 at 0.3 eV, the lowest energy that is looked at, so no onset is given. A clear window, in which it stays under 1 just above the plasmon, is looked for only where the plasmon lies under 5 eV.", "At 633 nm, by axis, ε is −6.7 + 13i across c and −12 + 11i along c. Depending on the polarisation, it reflects 59% across c and 72% along c, a contrast of 13 points.", "The absorption of a small sphere of it in water has no strong, clear peak between 0.5 and 5 eV, but rises to 71 μm² per μm³ by 5 eV. The sphere's plasmon needs ε₁ near −3.5 and a small ε₂.", "From 2.50 eV to 3.59 eV, ε₁ is negative for one polarisation and positive for another, and that is the widest of several such stretches. But to count as hyperbolic it has to be larger in size than ε₂ in both, and no such range is 0.05 eV wide. Within that stretch it comes nearest at 3.24 eV, where ε is 1.3 + 9.1i across c and −2.0 + 6.2i along c.", "These are the figures of the magnetic order that is given, and can change much with that order. The plasma energy and colour can be far off if the moments are false. Correlation, which makes the electrons of a narrow f band heavier, is left out, so the real plasma energies are probably lower. Its magnetic order, with its orbitals, has less symmetry than the structure, and so adds to any difference between polarisations. Domains, or warmth, would average that part out. r²SCAN misplaces the f levels of Ce, so the transitions from or to them are unreliable.", "The remaining notes are on the crystal's structure and ground state.", "The magnetic order is undecided, since the lowest states are too close to rank with confidence."]}, "run_times": {"this_property": ["r²SCAN single point with independent-particle optics (6 atoms, 864 k-points, 54 empty bands, spin-polarised): 69 min on 4 vCPUs (AMD EPYC)."]}}